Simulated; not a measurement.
{"material": "amorphous Cu₆₄Y₂₃Ti₁₃", "nominal_atomic_percent": {"Cu": 64.0, "Ti": 13.0, "Y": 23.0}, "how_its_cells_were_made": "The learned potential PET-MAD-S 1.6 cooled 6 melts of about 100 atoms (starting temperature 1600 to 1800 K) at 12 to 14 K/ps, with its pressure corrected to DFT's, to 45% of their starting temperature, and then to 300 K in a few ps. VASP, in r²SCAN at one k-point, without spin, then relaxed each glass's atoms and volume at 0 K. So fast a quench leaves more disorder than a real glass has, and the composition may really crystallise or unmix.", "cell": "Number 4 of 6. One cell's values scatter about the glass's.", "atoms_in_the_cell": {"Cu": 65, "Ti": 13, "Y": 23}, "structure": {"method": "A learned potential's quench, relaxed in r²SCAN by VASP.", "cubic_cell_side_angstrom": 11.886, "positions_angstrom": {"Cu": [[9.9, 3.25, 6.42], [2.59, 3.38, 1.01], [6.14, 2.84, 11.36], [0.44, 4.83, 9.4], [6.03, 4.76, 9.51], [2.92, 7.45, 11.21], [6.51, 3.45, 2.06], [9.98, 10.66, 6.89], [9.92, 9.28, 11.16], [7.58, 9.72, 11.85], [9.0, 1.66, 8.15], [8.16, 1.91, 1.5], [6.75, 0.57, 7.39], [4.29, 7.57, 1.62], [3.31, 3.96, 5.84], [4.2, 4.18, 2.71], [11.45, 10.24, 9.29], [11.24, 11.41, 4.84], [4.87, 11.45, 4.22], [7.53, 11.52, 1.91], [0.7, 7.72, 7.51], [0.52, 10.09, 7.0], [3.94, 3.45, 9.96], [2.58, 11.78, 11.87], [6.41, 7.52, 0.17], [0.66, 3.76, 6.73], [7.45, 5.16, 11.5], [8.88, 4.37, 1.4], [4.94, 3.42, 7.68], [11.09, 7.78, 1.55], [6.88, 0.37, 11.53], [8.33, 4.37, 8.38], [10.91, 4.69, 4.81], [2.13, 5.1, 11.05], [8.36, 7.46, 6.71], [4.92, 7.3, 9.77], [9.82, 5.36, 10.29], [10.12, 8.59, 8.11], [2.35, 5.94, 1.56], [8.36, 7.99, 4.09], [10.76, 3.14, 2.53], [5.5, 7.86, 7.48], [4.76, 11.06, 6.98], [3.42, 11.02, 2.15], [4.49, 9.06, 5.65], [1.9, 1.9, 5.56], [2.59, 2.6, 7.93], [6.29, 7.28, 5.22], [3.7, 1.98, 3.85], [5.88, 9.83, 8.93], [1.11, 6.01, 5.72], [2.58, 0.22, 7.49], [10.85, 1.61, 0.63], [0.58, 6.64, 3.37], [9.3, 11.66, 0.25], [1.93, 8.34, 5.46], [8.82, 10.57, 4.05], [1.49, 11.64, 9.59], [3.61, 9.09, 3.52], [10.79, 0.77, 10.11], [1.92, 9.66, 10.86], [11.32, 2.08, 4.69], [11.4, 10.47, 2.59], [6.74, 2.42, 9.01], [10.71, 3.24, 8.84]], "Ti": [[6.9, 1.13, 4.19], [8.19, 5.38, 5.29], [5.78, 3.79, 4.69], [9.8, 0.68, 2.92], [8.99, 7.03, 0.39], [11.78, 11.01, 11.79], [9.28, 9.39, 1.89], [6.29, 5.47, 7.09], [4.53, 1.52, 6.14], [7.36, 2.8, 6.45], [9.88, 6.15, 3.05], [8.64, 3.2, 3.94], [9.15, 0.84, 5.63]], "Y": [[1.18, 1.0, 2.26], [2.23, 11.07, 4.96], [10.92, 8.57, 5.04], [3.73, 6.49, 4.45], [0.13, 7.56, 10.36], [11.62, 4.93, 0.63], [8.86, 2.7, 10.83], [2.94, 5.58, 8.18], [6.23, 9.36, 2.83], [3.01, 9.26, 8.27], [8.5, 11.04, 9.38], [11.79, 1.01, 7.44], [10.58, 5.8, 7.47], [7.74, 7.39, 9.45], [4.89, 1.31, 1.45], [1.48, 4.0, 3.68], [7.19, 9.97, 6.17], [4.6, 0.68, 9.54], [1.66, 8.76, 1.75], [4.7, 9.74, 11.61], [6.8, 6.07, 2.61], [1.26, 2.34, 10.58], [4.69, 5.22, 0.11]]}}, "density": {"method": "The volume that VASP's r²SCAN gave after the learned potential's quench.", "known_error": "Against 31 measured amorphous metals it was 3% high on average, and its root-mean-square error in a change was 9%.", "g_per_cm3": 6.72}, "resistivity": {"method": "Calculated by the Kubo–Greenwood formula, in r²SCAN without spin, by our plane-wave PAW DFT code, at 500 eV on a shifted 3×3×3 mesh. The formula's delta function is broadened to a half-width of 0.1 eV at 1/e of its height. The conductivity is averaged over the axes. The structure is VASP's relaxed one, with no thermal motion, so the temperature enters only by the Fermi function. Spin–orbit coupling, localisation beyond the cell, and a real sample's impurities, voids and surfaces are left out.", "known_error": "It narrowly missed our bar on 93 measured amorphous metals with under 40% of Mn, Fe and Co. It was about 10% low on average, and the root-mean-square error of the logarithm was 26% (32% among films), against 53% for one constant. By a split made afterwards, the 71 that are based on transition metals give 21% against 28%, with 83% of clearly different pairs in the right order, where our bar is 85%. All ten that measure over 300 µΩ cm came out at 0.4 to 0.7 of that. Only one of the 93 held nitrogen, and none was a boride or phosphide of an early transition metal.", "at_300_k_microohm_cm": 158.0, "at_other_broadenings_microohm_cm": {"0.05 eV": 163.0, "0.2 eV": 156.0, "0.4 eV": 155.0}, "notes_on_the_results": {"cautions": ["Among the checked alloys that were calculated at 100 to 200 µΩ cm, one constant did as well as this method (22%), so a small difference from another such alloy may not be real."]}}, "density_of_states": {"method": "Our sums over the same levels, in r²SCAN without spin, by our plane-wave PAW DFT code, each broadened by exp(−x²/s²) with s = 0.15 eV, and counting both spins.", "known_error": "It wasn't checked against measurements. A measured Sommerfeld coefficient is larger than the bare one, by the electrons' coupling to vibrations and spins.", "at_the_fermi_level_per_ev_and_atom": 0.68}, "run_times": ["r²SCAN ground state and Kubo–Greenwood sums in our DFT code (101 atoms): 383 s on 16 vCPUs (AMD EPYC)."]}